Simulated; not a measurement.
{"formula": "K2UZr2Te6", "space_group": "C2/m", "property": "Bader charges", "method": {"name": "r²SCAN+rVV10, with Bader's analysis of the density", "program": "our DFT code", "known_error": "In our tests on over 100 crystals, our DFT code's and VASP's mean charges of an element differed by 0.01 e in the median, and by about 0.3 e at most, in perchlorates, where our DFT code's match a calculation with all the electrons."}, "notes": ["A Bader charge is not an oxidation state: in a salt it's usually smaller, and in an alloy it also counts how the atoms share the space.", "Our own script averages the atoms' charges, and gives any maximum of the density on a bond between two like atoms of a non-metal or metalloid to those atoms.", "Electrons between the atoms, as in an electride, count as an atom's unless the density has a maximum there.", "The values leave out spin–orbit coupling.", "The remaining notes are on the crystal's structure and ground state.", "A partly filled 5f shell has several states in r²SCAN, and a calculation can end in one that is up to 0.1 eV per atom above the lowest, with another gap and another ranking of the magnetic orders. In our tests, r²SCAN's volumes for metals with moments on uranium ran from 4% too small to 7% too large.", "DFT can miss strong correlation in the 5f bands of uranium, so the real states at the Fermi level may be quite different.", "r²SCAN+rVV10 can give a metal moments that are too large, or that the real one lacks, and can choose the wrong order."], "caution": "The crystal's structure or ground state is in some doubt; see the notes after the results.", "structure": {"cell": {"a": 7.279, "b": 12.683, "c": 8.688, "beta": 105.56}, "sites": [["K", "4g", 0, 0.16, 0], ["U", "2c", 0, 0, 0.5], ["Zr", "4h", 0, 0.3323, 0.5], ["Te", "4i", 0.2889, 0, 0.2909], ["Te", "8j", 0.2434, 0.1741, 0.7092]], "relaxed_in": "r²SCAN+rVV10", "starting_structure": "a calculated one from the Alexandria database"}, "values": {"mean_charges_e": {"K": 0.8, "U": 1.68, "Zr": 1.73, "Te": -1.12}, "mean_basin_volumes_Å3": {"K": 22.6, "U": 23.4, "Zr": 15.9, "Te": 46.5}}, "ground_state": {"method": "r²SCAN+rVV10", "program": "our DFT code", "energy_above_hull_meV_per_atom": 25, "magnetic_order": "antiferromagnetic", "kind_of_order_is_decided_in_this_method": false}, "notes_on_the_results": {"notes": ["The remaining notes are on the crystal's structure and ground state.", "The ground state's moments on uranium are the spins alone, without the orbital moments that spin–orbit coupling brings. The real moments on uranium, and their order, may be quite different, and in many such metals they vanish.", "The magnetic order is undecided, since the lowest states are too close to rank with confidence."]}, "run_times": {"this_property": ["Our DFT code, r²SCAN+rVV10 single point with Bader charges (22 atoms, 120 k-points, spin-polarised): 4.4 min on 16 vCPUs (Intel Xeon)."]}}